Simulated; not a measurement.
{"formula": "PdAu2Bi4", "space_group": "C2/m", "property": "Bader charges", "method": {"name": "r²SCAN+rVV10, with Bader's analysis of the density", "program": "our DFT code", "known_error": "In our tests on over 100 crystals, our DFT code's and VASP's mean charges of an element differed by 0.01 e in the median, and by about 0.3 e at most, in perchlorates, where our DFT code's match a calculation with all the electrons."}, "notes": ["A Bader charge is not an oxidation state: in a salt it's usually smaller, and in an alloy it also counts how the atoms share the space.", "Our own script averages the atoms' charges, and gives any maximum of the density on a bond between two like atoms of a non-metal or metalloid to those atoms.", "Electrons between the atoms, as in an electride, count as an atom's unless the density has a maximum there.", "The values leave out spin–orbit coupling."], "values": {"mean_charges_e": {"Pd": -0.41, "Au": -0.63, "Bi": 0.42}, "mean_basin_volumes_Å3": {"Pd": 19.3, "Au": 24.6, "Bi": 27.8}}, "structure": {"cell": {"a": 13.263, "b": 4.356, "c": 7.462, "beta": 123.54}, "sites": [["Pd", "2a", 0, 0, 0], ["Au", "4i", 0.2579, 0, 0.2708], ["Bi", "4i", 0.1098, 0, 0.4562], ["Bi", "4i", 0.3766, 0, 0.0404]], "relaxed_in": "r²SCAN+rVV10", "starting_structure": "a calculated one from the Alexandria database"}, "ground_state": {"method": "r²SCAN+rVV10", "program": "our DFT code", "energy_above_hull_meV_per_atom": 14, "magnetic_order": "none"}, "run_times": {"this_property": ["Our DFT code, r²SCAN+rVV10 single point with Bader charges (7 atoms, 540 k-points): 19 s on 16 vCPUs (AMD EPYC)."]}}